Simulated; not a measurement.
{"formula": "SrPd", "space_group": "Cmcm", "property": "electron–phonon coupling and superconductivity", "method": {"name": "Harmonic phonons and their coupling to the electrons by linear response in r²SCAN, without spin–orbit coupling, and then the isotropic Eliashberg equations, with an assumed μ* of 0.13, the conventional value (arXiv:cond-mat/9604124), which we take at the phonons' root mean square energy", "program": "dft", "known_error": "In our tests on 39 superconductors it gave 0.3 to 5.5 times the measured transition temperature, and typically 1.3 times, on 20 its λ was typically 1.5 times the value inferred from experiment, and a few metals that hardly superconduct, or don't, got transitions of up to 12 K."}, "notes": ["The mesh of phonons stands for a supercell 11 Å wide. The electrons' smearing of 0.4 eV, with which the phonons were calculated, can hide a weak charge-density wave. For the sums over the Fermi surface, the phonons and their coupling were interpolated onto a much denser mesh.", "A transition temperature of zero means that none was found down to 0.1 K."], "values": {"electron_phonon_coupling_lambda": 0.11, "lambda_by_the_element_that_moves": {"Sr": 0.05, "Pd": 0.06}, "three_lowest_branches_share_of_lambda_percent": 37, "most_strongly_coupled_share_of_the_zone_that_gives_half_of_lambda_percent": 22, "superconducting_temperature_K": 0.0, "superconducting_temperature_at_other_mu_star_K": {"0.10": 0, "0.16": 0}, "superconducting_temperature_anisotropic_K": 0.0, "sommerfeld_coefficient_with_phonon_enhancement_mJ_per_K2_per_mol_of_formula_units": 1.4, "states_of_both_spins_at_fermi_level_per_eV_per_atom": 0.26, "plasma_energy_eV": 1.9, "root_mean_square_fermi_speed_1e6_m_per_s": 0.39, "coupling_weighted_logarithmic_mean_phonon_energy_meV": 9.3, "coupling_weighted_root_mean_square_phonon_energy_meV": 11, "lambda_times_mean_square_phonon_energy_meV2": 13, "phonon_energy_below_which_half_of_lambda_lies_meV": 10, "highest_phonon_energy_meV": 19}, "structure": {"cell": {"a": 4.244, "b": 11.335, "c": 4.514}, "sites": [["Sr", "4c", 0, 0.139, 0.25], ["Pd", "4c", 0, 0.429, 0.25]], "relaxed_in": "r²SCAN", "starting_structure": "a calculated one from the Materials Project"}, "ground_state": {"method": "r²SCAN", "program": "dft", "energy_above_hull_meV_per_atom": 0, "magnetic_order": "none"}, "notes_on_the_results": {"notes": ["With an eighth of the points on the mesh for the Fermi surface, λ comes out 11% lower. That is usually mostly the coarser mesh's own error, and no error bar. The full mesh's density of states is within 3% of the converged one. There were 2 runs, in which the phonons' mesh, the k-points and the Fermi surface's mesh stood for supercells of the following widths. At 11, 34 and 91 Å, the Fermi surface wasn't well resolved, and λ was 0.099. The run at 11, 34 and 136 Å gave this result. The phonons' own mesh wasn't refined. The phonons were calculated directly at none of the wavevectors that would double the primitive cell, so an instability there could be missed."]}, "run_times": {"this_property": ["r²SCAN single point (4 atoms, 96 k-points): 5 s on 4 vCPUs (Intel Xeon 6975P-C).", "r²SCAN relaxation, 2 runs (4 atoms, 4 steps): 7 s (420 k-points) and 34 s (1,944 k-points) on 4 vCPUs.", "r²SCAN DFPT electron–phonon coupling with its ground state, Boltzmann resistivity and Eliashberg equations, 2 runs (4 atoms, 405 k-points, 15-point q-mesh): 35 min (25,920-point fine k- and q-mesh) and 51 min (7,680-point fine k- and q-mesh) on 60 vCPUs (Intel Xeon).", "Together these used 86 vCPU-hours."]}}